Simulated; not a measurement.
{"material": "Al₀.₁₈₇₅Ga₀.₈₁₂₅N/In₀.₁₂₅Al₀.₇₅Ga₀.₁₂₅N on GaN(0001)", "family": "junctions of wurtzite nitrides and oxides", "design": {"substrate": "GaN", "face": "0001", "first": "Al0.1875Ga0.8125N", "second": "In0.125Al0.75Ga0.125N"}, "junction": "Al₀.₁₈₇₅Ga₀.₈₁₂₅N/In₀.₁₂₅Al₀.₇₅Ga₀.₁₂₅N on GaN(0001)", "substrate": "GaN", "face": "0001", "method": "VASP. Each layer is strained to the substrate's lattice and relaxed in r²SCAN+rVV10. Its band edges are HSE06's, plus the shift that spin–orbit coupling gives the valence edge in r²SCAN. A superlattice of the two, relaxed in r²SCAN, lines them up. An alloy's conduction edge is the centre of its lowest unfolded valley.", "check_against_measurements": {"summary": "Against ten measured wurtzite junctions, all with GaN or ZnO as one side, changes in the barrier for holes were worse than predicting none. That comes from ScAlN on GaN, which missed a second-hand value (Jin et al., 2020, as quoted by Lonergan et al., 2026) by 0.79 eV. Our DFT code gives the same barrier within 0.01, and the cause is unchecked. Scandium was left out of these rules after that was seen. The other nine missed by 0.07 on average, where their measured barriers average only 0.11 and none is over 0.25, so they miss the bar too. Of four barriers for electrons, two came out at about half the measured value, and one at over twice it. Larger barriers are unchecked, and the gaps weren't scored.", "properties": {"barrier for electrons": {"bar": "missed, with only four measured junctions against the six needed, which were 0.18 eV off on barriers that average 0.33", "least_change_taken_as_resolved": "0.35 eV"}, "barrier for holes": {"bar": "missed, with an error in a change of 0.25 eV, or 0.09 without one junction with scandium, where predicting no change has 0.17 and the bar is half of that", "least_change_taken_as_resolved": "0.35 eV"}}, "failed": {"barrier for holes, counting one junction with scandium, which was then left out of the family": "an error in a change of 0.25 eV, against a bar of 0.09 and 0.17 for predicting no change"}}, "limits": "The atoms are at rest and the interfaces abrupt. Each layer is taken as coherent and uniform, whether or not it could be grown so. This method's gaps are mostly too small, by up to about 0.3 eV in cubic III–V compounds, 0.5 in cubic II–VI ones and 0.9 in ZnO, so it can close a narrow gap that is really open. On this polar face the layers' polarisation gives them fields. The barriers are the steps at the interfaces, without those. An alloy's small cell can split its top valence bands without any strain, which lifts its valence edge. The small cell also mixes the valleys, so the conduction edge can lie 0.3 eV above the cell's lowest level, and is then uncertain by about 0.1. The line-up is the mean over two cuts of the alloy's cell, of which the first is shown.", "definition": "A barrier is the step in energy that a carrier meets in passing from the first layer into the second, as the mean of the superlattice's two interfaces. For electrons it is the second layer's conduction edge less the first's, and for holes the first layer's valence edge less the second's.", "barriers_eV": {"HSE06": {"electrons": 0.293, "holes": 0.215}, "HSE06 with spin–orbit coupling": {"electrons": 0.293, "holes": 0.218}}, "alignment_as_calculated": "of type I, with both carriers in the first layer, though its smaller barrier is near enough to zero for the method's error to change the type", "fields_along_0001_in_the_superlattices_layers_MV_per_cm": [-1.9, 2.1], "first_layer": {"material": "Al0.1875Ga0.8125N", "cell": "one special quasirandom structure of 32 atoms", "unstrained_a_by_Vegards_law_A": 3.167, "mean_strain_in_plane_percent": 0.47, "strain_along_growth_axis_percent": -0.15, "mean_tensile_stress_in_plane_GPa": 2.3, "mean_bond_lengths_A": {"Al–N": 1.901, "Ga–N": 1.951}, "band_gap_eV": {"HSE06": 3.575, "HSE06 with spin–orbit coupling": 3.572}, "HSE06_valleys_above_conduction_edge_eV": {"Γ": [0.0], "U": [1.95, 1.97, 1.95], "K": [2.77], "M": [2.78, 2.81, 2.78]}, "r2SCAN_splitting_of_top_two_valence_bands_by_strain_and_the_cells_low_symmetry_eV": 0.005, "structure_before_relaxing": {"cell_A": [[6.364, 0.0, 0.0], [-3.182, 5.511, 0.0], [0.0, 0.0, 10.255]], "symbols": ["Al", "N", "Ga", "N", "Ga", "N", "Ga", "N", "Ga", "N", "Ga", "N", "Ga", "N", "Ga", "N", "Al", "N", "Ga", "N", "Ga", "N", "Ga", "N", "Ga", "N", "Al", "N", "Ga", "N", "Ga", "N"], "positions_A": [[0.0, 1.837, 1.282], [0.0, 1.837, 3.205], [1.591, 0.919, 3.846], [1.591, 0.919, 0.641], [0.0, 1.837, 6.409], [0.0, 1.837, 8.332], [1.591, 0.919, 8.973], [1.591, 0.919, 5.768], [-1.591, 4.593, 1.282], [-1.591, 4.593, 3.205], [0.0, 3.674, 3.846], [0.0, 3.674, 0.641], [-1.591, 4.593, 6.409], [-1.591, 4.593, 8.332], [0.0, 3.674, 8.973], [0.0, 3.674, 5.768], [3.182, 1.837, 1.282], [3.182, 1.837, 3.205], [4.773, 0.919, 3.846], [4.773, 0.919, 0.641], [3.182, 1.837, 6.409], [3.182, 1.837, 8.332], [4.773, 0.919, 8.973], [4.773, 0.919, 5.768], [1.591, 4.593, 1.282], [1.591, 4.593, 3.205], [3.182, 3.674, 3.846], [3.182, 3.674, 0.641], [1.591, 4.593, 6.409], [1.591, 4.593, 8.332], [3.182, 3.674, 8.973], [3.182, 3.674, 5.768]]}, "structure_after_relaxing": {"cell_A": [[6.364, 0.0, 0.0], [-3.182, 5.511, 0.0], [0.0, 0.0, 10.269]], "symbols": ["Al", "N", "Ga", "N", "Ga", "N", "Ga", "N", "Ga", "N", "Ga", "N", "Ga", "N", "Ga", "N", "Al", "N", "Ga", "N", "Ga", "N", "Ga", "N", "Ga", "N", "Al", "N", "Ga", "N", "Ga", "N"], "positions_A": [[-0.0, 1.835, 1.272], [-0.0, 1.837, 3.161], [1.592, 0.925, 3.822], [1.594, 0.958, 0.695], [0.0, 1.835, 6.41], [-0.0, 1.834, 8.36], [1.593, 0.921, 8.998], [1.591, 0.921, 5.773], [-1.593, 4.591, 1.283], [-1.626, 4.573, 3.236], [-0.0, 3.668, 3.833], [0.0, 3.636, 0.672], [-1.598, 4.591, 6.399], [-1.593, 4.596, 8.357], [-0.0, 3.674, 8.986], [0.0, 3.672, 5.783], [3.182, 1.838, 1.283], [3.182, 1.879, 3.182], [4.772, 0.925, 3.822], [4.77, 0.958, 0.695], [3.182, 1.842, 6.401], [3.182, 1.837, 8.351], [4.771, 0.921, 8.998], [4.773, 0.921, 5.773], [1.593, 4.591, 1.283], [1.626, 4.573, 3.236], [3.182, 3.668, 3.828], [3.182, 3.633, 0.667], [1.598, 4.591, 6.399], [1.593, 4.596, 8.357], [3.182, 3.672, 8.988], [3.182, 3.671, 5.726]]}}, "second_layer": {"material": "In0.125Al0.75Ga0.125N", "cell": "one special quasirandom structure of 32 atoms", "unstrained_a_by_Vegards_law_A": 3.167, "mean_strain_in_plane_percent": 0.47, "strain_along_growth_axis_percent": -0.08, "mean_tensile_stress_in_plane_GPa": 2.3, "mean_bond_lengths_A": {"Al–N": 1.907, "Ga–N": 1.958, "In–N": 2.098}, "band_gap_eV": {"HSE06": 4.083, "HSE06 with spin–orbit coupling": 4.084}, "HSE06_valleys_above_conduction_edge_eV": {"Γ": [0.0], "U": [1.59, 1.61, 1.58], "K": [2.04], "M": [2.38, 2.4, 2.32]}, "r2SCAN_splitting_of_top_two_valence_bands_by_strain_and_the_cells_low_symmetry_eV": 0.074, "structure_before_relaxing": {"cell_A": [[6.364, 0.0, 0.0], [-3.182, 5.511, 0.0], [0.0, 0.0, 10.149]], "symbols": ["In", "N", "Al", "N", "Al", "N", "Ga", "N", "Al", "N", "In", "N", "Al", "N", "Al", "N", "Ga", "N", "Al", "N", "Al", "N", "Al", "N", "Al", "N", "Al", "N", "Al", "N", "Al", "N"], "positions_A": [[0.0, 1.837, 1.269], [0.0, 1.837, 3.172], [1.591, 0.919, 3.806], [1.591, 0.919, 0.634], [0.0, 1.837, 6.343], [0.0, 1.837, 8.246], [1.591, 0.919, 8.881], [1.591, 0.919, 5.709], [-1.591, 4.593, 1.269], [-1.591, 4.593, 3.172], [0.0, 3.674, 3.806], [0.0, 3.674, 0.634], [-1.591, 4.593, 6.343], [-1.591, 4.593, 8.246], [0.0, 3.674, 8.881], [0.0, 3.674, 5.709], [3.182, 1.837, 1.269], [3.182, 1.837, 3.172], [4.773, 0.919, 3.806], [4.773, 0.919, 0.634], [3.182, 1.837, 6.343], [3.182, 1.837, 8.246], [4.773, 0.919, 8.881], [4.773, 0.919, 5.709], [1.591, 4.593, 1.269], [1.591, 4.593, 3.172], [3.182, 3.674, 3.806], [3.182, 3.674, 0.634], [1.591, 4.593, 6.343], [1.591, 4.593, 8.246], [3.182, 3.674, 8.881], [3.182, 3.674, 5.709]]}, "structure_after_relaxing": {"cell_A": [[6.364, 0.0, 0.0], [-3.182, 5.511, 0.0], [0.0, 0.0, 10.17]], "symbols": ["In", "N", "Al", "N", "Al", "N", "Ga", "N", "Al", "N", "In", "N", "Al", "N", "Al", "N", "Ga", "N", "Al", "N", "Al", "N", "Al", "N", "Al", "N", "Al", "N", "Al", "N", "Al", "N"], "positions_A": [[-0.011, 1.827, 1.24], [-0.0, 1.696, 3.358], [1.593, 0.898, 3.853], [1.696, 0.836, 0.593], [-0.002, 1.812, 6.378], [-0.035, 1.846, 8.288], [1.616, 0.914, 8.837], [1.599, 0.898, 5.773], [-1.599, 4.601, 1.21], [-1.716, 4.673, 3.114], [0.005, 3.719, 3.847], [-0.002, 3.82, 0.58], [-1.611, 4.586, 6.387], [-1.613, 4.549, 8.266], [-0.001, 3.694, 8.834], [0.003, 3.674, 5.97], [3.188, 1.832, 1.265], [3.185, 1.836, 3.269], [4.773, 0.897, 3.856], [4.664, 0.834, 0.531], [3.185, 1.842, 6.321], [3.218, 1.873, 8.218], [4.75, 0.911, 8.831], [4.766, 0.895, 5.77], [1.596, 4.61, 1.196], [1.719, 4.679, 3.103], [3.181, 3.7, 3.786], [3.181, 3.703, 0.612], [1.612, 4.589, 6.395], [1.611, 4.589, 8.283], [3.181, 3.669, 8.873], [3.18, 3.682, 5.716]]}}, "superlattice_before_relaxing": {"cell_A": [[6.364, 0.0, 0.0], [-3.182, 5.511, 0.0], [0.0, 0.0, 30.658]], "symbols": ["Al", "N", "Ga", "N", "Ga", "N", "Ga", "N", "Ga", "N", "Ga", "N", "Ga", "N", "Ga", "N", "Al", "N", "Ga", "N", "Ga", "N", "Ga", "N", "Ga", "N", "Al", "N", "Ga", "N", "Ga", "N", "Al", "N", "Ga", "N", "Ga", "N", "Ga", "N", "Al", "N", "Ga", "N", "Ga", "N", "Al", "N", "In", "N", "Al", "N", "Al", "N", "Ga", "N", "Al", "N", "In", "N", "Al", "N", "Al", "N", "Ga", "N", "Al", "N", "Al", "N", "Al", "N", "Al", "N", "Al", "N", "Al", "N", "Al", "N", "In", "N", "Al", "N", "Al", "N", "In", "N", "Ga", "N", "Al", "N", "Al", "N", "Al", "N"], "positions_A": [[-0.0, 1.835, 1.272], [-0.0, 1.837, 3.161], [1.592, 0.925, 3.822], [1.594, 0.958, 0.695], [0.0, 1.835, 6.41], [-0.0, 1.834, 8.36], [1.593, 0.921, 8.998], [1.591, 0.921, 5.773], [-1.593, 4.591, 1.283], [-1.626, 4.573, 3.236], [-0.0, 3.668, 3.833], [0.0, 3.636, 0.672], [-1.598, 4.591, 6.399], [-1.593, 4.596, 8.357], [-0.0, 3.674, 8.986], [-0.0, 3.672, 5.783], [3.182, 1.838, 1.283], [3.182, 1.879, 3.182], [4.772, 0.925, 3.822], [4.77, 0.958, 0.695], [3.182, 1.842, 6.401], [3.182, 1.837, 8.351], [4.771, 0.921, 8.998], [4.773, 0.921, 5.773], [1.593, 4.591, 1.283], [1.626, 4.573, 3.236], [3.182, 3.668, 3.828], [3.182, 3.633, 0.667], [1.598, 4.591, 6.399], [1.593, 4.596, 8.357], [3.182, 3.672, 8.988], [3.182, 3.671, 5.726], [-0.0, 1.835, 11.54], [-0.0, 1.837, 13.43], [1.592, 0.925, 14.09], [1.594, 0.958, 10.963], [-1.593, 4.591, 11.552], [-1.626, 4.573, 13.505], [-0.0, 3.668, 14.102], [0.0, 3.636, 10.941], [3.182, 1.838, 11.552], [3.182, 1.879, 13.45], [4.772, 0.925, 14.09], [4.77, 0.958, 10.963], [1.593, 4.591, 11.552], [1.626, 4.573, 13.505], [3.182, 3.668, 14.097], [3.182, 3.633, 10.936], [-0.011, 1.827, 16.643], [-0.0, 1.696, 18.762], [1.593, 0.898, 19.256], [1.696, 0.836, 15.996], [-0.002, 1.812, 21.781], [-0.035, 1.846, 23.691], [1.616, 0.914, 24.24], [1.599, 0.898, 21.176], [-1.599, 4.601, 16.613], [-1.716, 4.673, 18.517], [0.005, 3.719, 19.25], [-0.002, 3.82, 15.983], [-1.611, 4.586, 21.79], [-1.613, 4.549, 23.669], [-0.001, 3.694, 24.237], [0.003, 3.674, 21.373], [3.188, 1.832, 16.668], [3.185, 1.836, 18.672], [4.773, 0.897, 19.259], [4.664, 0.834, 15.934], [3.185, 1.842, 21.724], [3.218, 1.873, 23.621], [4.75, 0.911, 24.234], [4.766, 0.895, 21.173], [1.596, 4.61, 16.599], [1.719, 4.679, 18.506], [3.181, 3.7, 19.189], [3.181, 3.703, 16.015], [1.612, 4.589, 21.798], [1.611, 4.589, 23.686], [3.181, 3.669, 24.276], [3.18, 3.682, 21.119], [-0.011, 1.827, 26.813], [-0.0, 1.696, 28.932], [1.593, 0.898, 29.427], [1.696, 0.836, 26.166], [-1.599, 4.601, 26.783], [-1.716, 4.673, 28.687], [0.005, 3.719, 29.421], [-0.002, 3.82, 26.153], [3.188, 1.832, 26.838], [3.185, 1.836, 28.843], [4.773, 0.897, 29.429], [4.664, 0.834, 26.104], [1.596, 4.61, 26.769], [1.719, 4.679, 28.676], [3.181, 3.7, 29.359], [3.181, 3.703, 26.186]]}, "superlattice_after_relaxing": {"cell_A": [[6.364, 0.0, 0.0], [-3.182, 5.511, 0.0], [0.0, 0.0, 30.658]], "symbols": ["Al", "N", "Ga", "N", "Ga", "N", "Ga", "N", "Ga", "N", "Ga", "N", "Ga", "N", "Ga", "N", "Al", "N", "Ga", "N", "Ga", "N", "Ga", "N", "Ga", "N", "Al", "N", "Ga", "N", "Ga", "N", "Al", "N", "Ga", "N", "Ga", "N", "Ga", "N", "Al", "N", "Ga", "N", "Ga", "N", "Al", "N", "In", "N", "Al", "N", "Al", "N", "Ga", "N", "Al", "N", "In", "N", "Al", "N", "Al", "N", "Ga", "N", "Al", "N", "Al", "N", "Al", "N", "Al", "N", "Al", "N", "Al", "N", "Al", "N", "In", "N", "Al", "N", "Al", "N", "In", "N", "Ga", "N", "Al", "N", "Al", "N", "Al", "N"], "positions_A": [[-0.0, 1.797, 1.279], [-0.001, 1.805, 3.171], [1.595, 0.916, 3.827], [1.602, 0.933, 0.662], [-0.002, 1.829, 6.405], [-0.001, 1.833, 8.358], [1.589, 0.919, 8.994], [1.592, 0.916, 5.779], [-1.619, 4.586, 1.319], [-1.64, 4.564, 3.263], [-0.001, 3.649, 3.814], [-0.0, 3.629, 0.857], [-1.595, 4.584, 6.391], [-1.592, 4.594, 8.353], [-0.001, 3.671, 8.981], [-0.002, 3.662, 5.774], [3.181, 1.832, 1.255], [3.181, 1.875, 3.168], [4.767, 0.917, 3.827], [4.761, 0.932, 0.665], [3.18, 1.832, 6.408], [3.181, 1.833, 8.358], [4.773, 0.919, 8.994], [4.769, 0.916, 5.778], [1.617, 4.586, 1.321], [1.638, 4.564, 3.265], [3.181, 3.653, 3.849], [3.18, 3.63, 0.595], [1.592, 4.584, 6.391], [1.59, 4.594, 8.353], [3.181, 3.673, 8.975], [3.18, 3.659, 5.741], [-0.001, 1.843, 11.544], [-0.0, 1.854, 13.448], [1.613, 0.927, 14.051], [1.589, 0.962, 10.963], [-1.597, 4.591, 11.537], [-1.631, 4.575, 13.486], [-0.0, 3.702, 14.098], [-0.001, 3.638, 10.938], [3.181, 1.848, 11.528], [3.182, 1.901, 13.419], [4.75, 0.927, 14.051], [4.773, 0.962, 10.963], [1.595, 4.591, 11.538], [1.631, 4.575, 13.486], [3.182, 3.675, 14.092], [3.181, 3.638, 10.92], [0.001, 1.825, 16.671], [0.002, 1.705, 18.782], [1.594, 0.908, 19.273], [1.697, 0.843, 15.982], [-0.001, 1.818, 21.783], [-0.034, 1.849, 23.686], [1.617, 0.916, 24.236], [1.602, 0.904, 21.183], [-1.606, 4.617, 16.629], [-1.721, 4.687, 18.527], [0.003, 3.731, 19.256], [0.0, 3.828, 16.06], [-1.609, 4.591, 21.794], [-1.612, 4.552, 23.666], [0.001, 3.697, 24.235], [0.004, 3.68, 21.373], [3.182, 1.845, 16.677], [3.183, 1.845, 18.679], [4.773, 0.907, 19.27], [4.668, 0.843, 15.981], [3.187, 1.848, 21.731], [3.22, 1.877, 23.62], [4.752, 0.912, 24.229], [4.766, 0.901, 21.177], [1.608, 4.617, 16.628], [1.724, 4.687, 18.524], [3.183, 3.708, 19.206], [3.183, 3.714, 16.009], [1.612, 4.594, 21.8], [1.613, 4.592, 23.68], [3.182, 3.673, 24.274], [3.182, 3.687, 21.125], [-0.009, 1.825, 26.802], [-0.001, 1.69, 28.912], [1.596, 0.898, 29.407], [1.697, 0.833, 26.154], [-1.598, 4.601, 26.775], [-1.716, 4.671, 28.673], [0.003, 3.713, 29.407], [-0.001, 3.82, 26.144], [3.19, 1.829, 26.823], [3.185, 1.831, 28.814], [4.77, 0.898, 29.413], [4.666, 0.832, 26.092], [1.597, 4.61, 26.763], [1.718, 4.676, 28.666], [3.182, 3.691, 29.335], [3.182, 3.703, 26.177]]}, "run_times": ["r²SCAN+rVV10 relaxation of a strained layer in VASP, 2 runs (32 atoms): 2,095 to 2,265 s each on 16 vCPUs (Intel Xeon).", "r²SCAN and HSE06 levels of a strained layer in VASP, 2 runs (32 atoms): 866 to 1,889 s each on 16 vCPUs (AMD EPYC, Intel Xeon).", "r²SCAN levels of a strained layer, without and with spin–orbit coupling, in VASP, 2 runs (32 atoms): 656 to 968 s each on 16 vCPUs (Intel Xeon).", "r²SCAN relaxation of the superlattice in VASP, 2 runs (96 atoms): 1,484 to 2,110 s each on 60 vCPUs (Intel Xeon)."]}